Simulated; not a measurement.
{"formula": "C14H19N3O3", "space_group": "P-1", "property": "relaxed structure and formation energy", "method": {"name": "r²SCAN+rVV10", "program": "dft", "known_error": "On molecular and organic crystals with hydrogen in our tests, none with a Hubbard U, it put 14 formation energies 0.1 eV per atom below their measured enthalpies, and made volumes 5% too small, on average. Its competing phases and elements may have used any of our builds. Put on one zero, their energies agreed within 0.13 meV per atom in nine of ten, but about one magnetic run in fifty ended in another state."}, "notes": ["The hull is built from a list of measured and predicted phases of these elements, in the same method. Most of those were relaxed by a learned potential and then loosely by DFT, which in a few left the potential's cell as it was.", "The formation energy leaves out zero-point energy, which matters with so much hydrogen, and in our tests those of compounds rich in N–H bonds lay 0.06 to 0.19 eV per atom below their measured enthalpies.", "The cohesive energy is relative to free atoms, and not to free molecules.", "An organic compound can lie far above the hull and still keep, since its bonds change only over high barriers.", "The groups are judged by their atoms' distances, and leave out bonds to metals.", "A label such as C1 counts that element's sites, in the structure's order.", "The formation energy is relative to graphite, H₂ molecules, O₂ molecules and N₂ molecules.", "Our list of phases has no other structure of this formula, so none was compared.", "In a crystal of molecules, the gap in r²SCAN+rVV10 was typically 35 to 45% narrower than by G₀W₀ in our tests."], "structure": {"cell": {"a": 7.374, "b": 8.368, "c": 11.727, "alpha": 73.66, "beta": 85.03, "gamma": 73.99}, "sites": [["C", "2i", 0.0458, 0.305, 0.1571], ["C", "2i", 0.055, 0.4155, 0.2367], ["C", "2i", 0.1331, 0.8711, 0.6864], ["C", "2i", 0.1002, 0.8952, 0.8994], ["C", "2i", 0.1187, 0.8581, 0.3504], ["C", "2i", 0.1251, 0.7733, 0.8192], ["C", "2i", 0.271, 0.9651, 0.8978], ["C", "2i", 0.308, 0.6294, 0.853], ["C", "2i", 0.3127, 0.3641, 0.5721], ["C", "2i", 0.3236, 0.7811, 0.3778], ["C", "2i", 0.4076, 0.2085, 0.5469], ["C", "2i", 0.4193, 0.6279, 0.3506], ["C", "2i", 0.4494, 0.8179, 0.9321], ["C", "2i", 0.4802, 0.6982, 0.851], ["H", "2i", -0.0449, 0.6219, 0.936], ["H", "2i", -0.0273, 1.001, 0.8747], ["H", "2i", 0.0216, 0.6485, 0.2404], ["H", "2i", 0.077, 0.8216, 0.9903], ["H", "2i", 0.1747, 0.1994, 0.172], ["H", "2i", 0.1399, 0.0783, 0.3804], ["H", "2i", 0.1826, 0.7787, 0.6335], ["H", "2i", 0.2304, 0.952, 0.6726], ["H", "2i", 0.1655, 0.4233, 0.5494], ["H", "2i", 0.2457, 0.0472, 0.9585], ["H", "2i", 0.2893, 0.0489, 0.8095], ["H", "2i", 0.2888, 0.5518, 0.9435], ["H", "2i", 0.3298, 0.5445, 0.7946], ["H", "2i", 0.3364, 0.1432, 0.5047], ["H", "2i", 0.3467, 0.5622, 0.3094], ["H", "2i", 0.396, 0.411, 0.1213], ["H", "2i", 0.4288, 0.1304, 0.0707], ["H", "2i", 0.4359, 0.7432, 0.0244], ["H", "2i", 0.5103, 0.7673, 0.7599], ["O", "2i", 0.0115, 0.5833, 0.1826], ["O", "2i", 0.0219, 0.7756, 0.3218], ["O", "2i", 0.0997, 0.3569, 0.3412], ["N", "2i", 0.0503, 1.0198, 0.3576], ["N", "2i", 0.3981, 0.4444, 0.6251], ["N", "2i", 0.4116, 0.8653, 0.4268]], "relaxed_in": "r²SCAN+rVV10", "before_relaxation": {"source": "a measured one from the Crystallography Open Database", "space_group": "P-1", "cell": {"a": 7.725, "b": 8.678, "c": 11.576, "alpha": 72.14, "beta": 87.59, "gamma": 75.67}, "sites": [["C", "2i", 0.0119, 0.3039, 0.1547], ["C", "2i", 0.0328, 0.4001, 0.2392], ["C", "2i", 0.1165, 0.9068, 0.6857], ["C", "2i", 0.1297, 0.8843, 0.909], ["C", "2i", 0.1359, 0.8452, 0.3403], ["C", "2i", 0.139, 0.7881, 0.8161], ["C", "2i", 0.2878, 0.9591, 0.906], ["C", "2i", 0.3196, 0.6594, 0.8335], ["C", "2i", 0.3223, 0.3475, 0.5709], ["C", "2i", 0.3311, 0.7781, 0.372], ["C", "2i", 0.4178, 0.2087, 0.5422], ["C", "2i", 0.4281, 0.6401, 0.3425], ["C", "2i", 0.464, 0.8269, 0.9232], ["C", "2i", 0.4768, 0.7346, 0.8296], ["H", "2i", 0.011, 0.622, 0.927], ["H", "2i", 0.015, 0.976, 0.8923], ["H", "2i", 0.017, 0.616, 0.24], ["H", "2i", 0.127, 0.806, 0.992], ["H", "2i", 0.129, 0.219, 0.158], ["H", "2i", 0.145, 0.043, 0.3745], ["H", "2i", 0.158, 0.841, 0.6307], ["H", "2i", 0.186, 0.988, 0.6769], ["H", "2i", 0.196, 0.396, 0.55], ["H", "2i", 0.277, 0.007, 0.971], ["H", "2i", 0.285, 0.056, 0.818], ["H", "2i", 0.323, 0.566, 0.921], ["H", "2i", 0.329, 0.602, 0.7722], ["H", "2i", 0.361, 0.15, 0.4953], ["H", "2i", 0.369, 0.589, 0.3016], ["H", "2i", 0.42, 0.352, 0.154], ["H", "2i", 0.44, 0.12, 0.088], ["H", "2i", 0.465, 0.742, 0.001], ["H", "2i", 0.48, 0.805, 0.747], ["O", "2i", 0.002, 0.5617, 0.1846], ["O", "2i", 0.0487, 0.7637, 0.3077], ["O", "2i", 0.0765, 0.3382, 0.3447], ["N", "2i", 0.0658, 0.9973, 0.3489], ["N", "2i", 0.3982, 0.4239, 0.6305], ["N", "2i", 0.4098, 0.8568, 0.4292]]}}, "values": {"formation_energy_eV_per_atom": -0.244, "energy_above_hull_meV_per_atom": 152, "cohesive_energy_eV_per_atom": 4.74, "band_gap_eV": 3.06, "gap_is_direct": false, "least_direct_gap_eV": 3.08, "density_g_per_cm3": 1.38, "volume_Å3_per_atom": 8.56, "magnetic_order": "none", "covalent_groups_of_non_metals_per_formula_unit": {"C14H19N3O3": 1}, "dimensions_of_bonding": 0, "is_polar": false, "nearest_neighbours_Å": {"H–O": 1.0, "H–N": 1.01, "C–H": 1.08, "C–O": 1.22, "C–N": 1.33, "C–C": 1.39}, "neighbours": {"C1, C4, C7, C8, C13 and C14": "2 H at 1.09 to 1.10 Å (106 to 108° apart) and 2 C at 1.50 to 1.55 Å (C–C–C 111 to 115°)", "C2": "2 O at 1.22 and 1.33 Å (123° apart) and 1 C at 1.50 Å", "C3": "2 H at 1.09 Å (108° apart), 1 N at 1.45 Å and 1 C at 1.55 Å (N–C–C 112°)", "C5": "1 O at 1.24 Å, 1 N at 1.33 Å (O–C–N 123°) and 1 C at 1.49 Å", "C6": "4 C (1 at 1.53, 1 at 1.54 and 2 at 1.55 Å)", "C9, C11 and C12": "1 H at 1.08 to 1.09 Å, 1 N at 1.33 Å and 1 C at 1.39 to 1.40 Å (N–C–C 122°)", "C10": "1 N at 1.34 Å and 2 C at 1.39 and 1.49 Å", "H1, H2, H4, H5, H7, H8, H9, H10, H11, H12, H13, H14, H15, H16, H17, H18 and H19": "1 C at 1.08 to 1.10 Å", "H3": "1 O at 1.00 Å, facing 1 O at 1.62 Å (O–H···O 173°)", "H6": "1 N at 1.01 Å, facing 1 O at 2.18 Å (N–H···O 125°)", "O1": "1 H at 1.00 Å and 1 C at 1.33 Å", "O2 and O3": "1 C at 1.22 to 1.24 Å", "N1": "1 H at 1.01 Å and 2 C at 1.33 and 1.45 Å (C–N–C 124°)", "N2 and N3": "2 C at 1.33 to 1.34 Å (117° apart)"}, "lowest_mixture_of_other_formulas": [{"formula": "NH3·H2O", "space_group": "Pbca", "share_of_atoms": 0.538, "formation_energy_eV_per_atom": -0.675}, {"formula": "C", "share_of_atoms": 0.333}, {"formula": "CH4", "space_group": "I-43m", "share_of_atoms": 0.128, "formation_energy_eV_per_atom": -0.258, "structure_is_from": "the Materials Project"}], "energy_above_that_mixture_meV_per_atom": 152}, "measured": ["Measured at an unlisted temperature: a = 7.725 Å, b = 8.678 Å, c = 11.576 Å, α = 72.14°, β = 87.59° and γ = 75.67° (Wani et al., Acta Crystallographica C, 2013; COD 2019190). The relaxed volume is 6.7% smaller. In the measured cell, the relaxed fractional coordinates put the farthest atom 0.53 Å from its measured place."], "notes_on_the_results": {"notes": ["DFT reaches this structure both by itself and after a learned potential has taken the relaxation's first steps. No distortion of lower symmetry was looked for, except any that an order of spins or orbitals brings, so the crystal may be unstable against one.", "Its volume ends 7% smaller than in the measured structure from which it began. The calculation leaves out thermal and zero-point expansion.", "The strongest bonds, judged by their lengths, form separate C₁₄H₁₉O₃N₃ groups, and the shortest contact between those is H–O at 1.62 Å. Between atoms other than H it is O–O at 2.61 Å.", "No moments survive from a start with parallel spins.", "The band gap is indirect, from the zone-boundary point k = (0.5, 0, 0) to the zone-boundary point k = (0, 0.5, 0). The least direct gap lies at the zone-boundary point k = (0, 0.5, 0). Here k is in the reciprocal axes of the conventional cell."]}, "run_times": {"relaxation_and_ground_state": ["The learned potential PET-MAD, first guess at the structure, which DFT may not use (78 atoms): 81 s on 4 vCPUs (AMD EPYC).", "r²SCAN+rVV10 single point, 2 runs (78 atoms, 18 k-points, spin-polarised): 14 to 17 s each on 16 vCPUs (AMD EPYC).", "r²SCAN+rVV10 relaxation, 5 runs (78 atoms): from 16 s (12 k-points, 6 steps) to 37 s (12 k-points, 11 steps) on 16 vCPUs, summing to 2.2 min.", "r²SCAN+rVV10 single point with band energies, 3 runs (78 atoms, 18 k-points): from 23 s (bands at 15 k-points) to 61 s (bands at 95 k-points) on 16 vCPUs (Intel Xeon), summing to 2.2 min.", "Together these used 84 vCPU-minutes."]}}